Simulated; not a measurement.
{"formula": "BaZn2Si2O7", "space_group": "Cmcm", "property": "Seebeck coefficient against doping and temperature", "of": {"carriers": "holes"}, "method": {"name": "Boltzmann equation at a constant relaxation time, on HSE06's bands with spin–orbit coupling, as our own script fitted them to its levels and r²SCAN's", "program": "The DFT code and BoltzTraP2 26.3.1"}, "notes": ["BoltzTraP2 interpolated the bands from 130 k-points that symmetry leaves distinct, and misses further points near the edges by about 1 meV.", "Each mass is that of one parabolic band with as many holes and the same conductivity or Seebeck coefficient.", "The values without an axis are for grains of all orientations side by side.", "While one sign of carrier conducts, the coefficient depends on how the relaxation time changes with energy, and not on its length. The second set of values has scattering in proportion to the density of states, which in doped crystals missed measurements by more, nearly always falling short, and sometimes had the wrong sign.", "The highest power factor is sought among the dopings of 10¹⁷ to 10²¹ per cm³ that give the coefficient the carriers' own sign, and leave the Fermi level within 0.5 eV of the gap.", "Doping only moves the Fermi level in the static crystal's bands, which is crude at 10²¹ per cm³. Phonon drag and polarons are left out, and whether the crystal can be so doped or so heated isn't calculated.", "The remaining notes are on the crystal's structure and ground state.", "The gap in r²SCAN is typically 20 to 30% too narrow, by our tests."], "caution": "Some of these results are doubtful; see the notes after them.", "structure": {"cell": {"a": 12.96, "b": 7.838, "c": 6.625}, "sites": [["Ba", "4c", 0, 0.2335, 0.25], ["Zn", "8e", 0.2747, 0, 0], ["Si", "8g", 0.1187, 0.7962, 0.25], ["O", "4c", 0, 0.881, 0.25], ["O", "8g", 0.1929, 0.9663, 0.25], ["O", "16h", 0.1317, 0.3104, 0.5445]], "relaxed_in": "r²SCAN", "starting_structure": "a calculated one from the Materials Project"}, "values": {"net_doping_per_cm3": [1e+18, 1e+19, 1e+20, 1e+21], "seebeck_coefficient_microvolt_per_K": {"300 K": [642, 444, 249, 76], "600 K": [717, 518, 321, 132], "900 K": [760, 561, 364, 170]}, "seebeck_coefficient_with_scattering_by_density_of_states_microvolt_per_K": {"300 K": [590, 392, 200, 39], "600 K": [669, 471, 274, 87], "900 K": [714, 516, 318, 125]}, "seebeck_coefficient_by_axis_microvolt_per_K": {"a": {"300 K": [648, 449, 252, 57], "600 K": [697, 499, 300, 98], "900 K": [741, 542, 344, 152]}, "b": {"300 K": [628, 430, 235, 60], "600 K": [725, 527, 331, 163], "900 K": [792, 593, 397, 213]}, "c": {"300 K": [644, 446, 252, 85], "600 K": [720, 521, 324, 133], "900 K": [756, 557, 359, 163]}}, "conductivity_over_relaxation_time_1e18_per_ohm_m_s": {"300 K": [0.0096, 0.096, 0.94, 7.6], "600 K": [0.0073, 0.073, 0.71, 5.9], "900 K": [0.0055, 0.054, 0.54, 4.6]}, "conductivity_over_relaxation_time_by_axis_1e18_per_ohm_m_s": {"a": {"300 K": [0.0049, 0.049, 0.49, 4.0], "600 K": [0.0035, 0.035, 0.34, 2.6], "900 K": [0.0024, 0.024, 0.23, 1.9]}, "b": {"300 K": [0.0047, 0.047, 0.45, 3.1], "600 K": [0.0034, 0.034, 0.33, 2.7], "900 K": [0.0028, 0.028, 0.28, 2.5]}, "c": {"300 K": [0.019, 0.19, 1.9, 16], "600 K": [0.015, 0.15, 1.5, 12], "900 K": [0.011, 0.11, 1.1, 9.5]}}, "fermi_level_below_the_valence_band_top_eV": {"300 K": [-0.13, -0.07, -0.01, 0.09], "600 K": [-0.32, -0.2, -0.08, 0.07], "900 K": [-0.54, -0.36, -0.18, 0.02]}, "conductivity_mass_in_electron_masses": {"300 K": [2.9, 2.9, 3.0, 3.7], "600 K": [3.9, 3.9, 3.9, 4.8], "900 K": [5.2, 5.2, 5.3, 6.1]}, "seebeck_mass_in_electron_masses": {"300 K": [3.2, 3.2, 3.1, 2.6], "600 K": [2.8, 2.8, 2.8, 2.6], "900 K": [2.6, 2.6, 2.6, 2.5]}, "highest_power_factor_over_relaxation_time_1e10_W_per_m_K2_s": {"300 K": 7.1, "600 K": 11, "900 K": 14}, "doping_at_that_power_factor_per_cm3": {"300 K": 3e+20, "600 K": 5e+20, "900 K": 8e+20}, "seebeck_coefficient_at_that_power_factor_microvolt_per_K": {"300 K": 161, "600 K": 180, "900 K": 186}, "gap_of_these_bands_eV": 5.27}, "ground_state": {"method": "r²SCAN", "program": "dft", "energy_above_hull_meV_per_atom": 0, "magnetic_order": "none"}, "notes_on_the_results": {"notes": ["The bands are r²SCAN's, corrected by a fit to HSE06's own levels at 38 k-points. Near the edges the fit misses a point that is left out of it by about 7 meV, on average.", "The bands have a gap of 5.27 eV, against a gap of 4.02 eV in r²SCAN with spin–orbit coupling.", "Within 0.3 eV of their top, the valence bands have maxima at the zone-boundary point k = (1, 0, 0) (one valley), at the zone-boundary point k = (0.5, 0.5, 0) (one valley, 0.20 eV lower) and at the zone-boundary point k = (0, 0, 0.5) (one valley, 0.28 eV lower). Here k is in the reciprocal axes of the conventional cell. Valleys with a barrier of under 15 meV between them count as one.", "The remaining notes are on the crystal's structure and ground state.", "The crystal's relaxation began in space group Cmc2_1 with 24 atoms in the primitive cell, and ended within 0.03 Å of the higher symmetry of space group Cmcm."], "on_the_method": {"known_error": "In our only tests with gaps over 1 eV in r²SCAN, on three oxides and TiCoSb, whose gaps reach 2.2 eV, it fell short of all 14 measured coefficients, typically by a third."}}, "run_times": {"this_property": ["r²SCAN+SOC single point with band energies, 5 runs (24 atoms, 36 k-points): from 27 s (bands at 8 k-points) to 73 s (bands at 54 k-points) on 16 vCPUs (AMD EPYC), summing to 4.7 min.", "Gaussian-process model of a hybrid's correction to the bands, 3 runs: 1 s each on 4 vCPUs (AMD EPYC), summing to 3 s.", "HSE06+SOC single point with band energies, 5 runs (24 atoms, 3×3×3 k-mesh, bands at 6 k-points, light settings): 3.0 to 3.8 min each on 32 vCPUs (AMD EPYC), summing to 17 min.", "BoltzTraP2, band interpolation and Boltzmann transport (24 atoms, 15 bands, 130 irreducible k-points): 4 s on 4 vCPUs (AMD EPYC).", "BoltzTraP2, band interpolation and search for valleys (24 atoms, 15 bands, 130 irreducible k-points): 2 s on 4 vCPUs (AMD EPYC).", "Together these used 10 vCPU-hours."]}}